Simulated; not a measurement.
{"material": "amorphous SiO₂/largely crystalline HfO₂ with an oxide layer of 75% B and 25% Ga", "family": "dipole layers between amorphous silica and largely crystalline hafnia", "design": {"dopant": "B", "codopant": "Ga", "share": 25}, "added_cations_1e14_per_cm2": {"B": 5.44, "Ga": 1.81}, "method": "Learned potentials made this structure. NEP89 quenched the two films, and PET-MAD relaxed them, and then, with every mass set to 25 u, melted the middle of the stack at 5000 K, held it at 3200 K for 4.5 ps, cooled it to 1400 K in 9 ps and then to 100 K, and relaxed it. r²SCAN at 500 eV (PAW, Γ point, dipole correction) then relaxed it for up to 12 steps, towards 0.12 eV/Å. Atoms tagged 0 stayed where the potentials put them, and those tagged 2 moved as one body. The undoped stacks' and crystalline oxides' values were calculated beforehand in the DFT code, with the same PAW files. A threshold shift is the vacuum step of a blank, which is the same stack with a layer of HfO₂, less this stack's.", "check_against_measurements": "This method missed its check: for six elements, differences between mean shifts were 0.32 V off, where 0.25 was allowed and predicting no change gives 0.44. That supports a large change's direction, and not its size. The other quantities are unchecked. No measured shift was compared for B. No measured shift was compared for Ga.", "limits": "There is no silicon channel, gate metal or fixed charge, and the layer was put at the interface by hand. The potentials have no explicit long-range electrostatics. PET-MAD's energies favour large dipoles more than r²SCAN's do, so it probably exaggerates differences between layers. The slab's free faces can set its gap. The melt's height is fixed by an assumed volume for each oxide, which the added thickness mostly repeats.", "note": "This is one small glass. Its step scatters from glass to glass by 0.6 to 1.2 V, depending on the layer, so only the mean of many is a prediction. A state's shares are as the DFT code divides it among the atoms, and another division would give other shares.", "zero_of_the_shifts": "The blank only adds HfO₂ to HfO₂, which should shift nothing, yet its vacuum step lies 0.26 ± 0.05 V from that of the stack with no layer, for an unknown cause. So the zero of these shifts is unsure by about that much, and those from the blank were mostly more negative than the measured ones.", "threshold_shift_of_all_cells_V": {"mean": 0.026, "standard_error": 0.08, "cells": 128, "mean_from_the_stack_with_no_layer": 0.29}, "r2SCAN": {"vacuum_step_hafnia_less_silica_eV": -1.729, "slab_gap_eV": 4.24, "highest_filled_state_shares": {"O": 0.95, "Si": 0.0, "Hf": 0.04, "B": 0.0, "Ga": 0.0}, "lowest_empty_state_shares": {"O": 0.39, "Si": 0.0, "Hf": 0.6, "B": 0.0, "Ga": 0.0}, "threshold_shift_V": -0.096, "largest_force_left_eV_per_angstrom": 0.282, "dopants": {"B": {"effective_coordination_number": 2.94, "oxygen_bond_angstrom": 1.371, "share_of_its_oxygens_on_Si": 0.06, "share_of_its_oxygens_on_Hf": 0.75}, "Ga": {"effective_coordination_number": 3.39, "oxygen_bond_angstrom": 1.811, "share_of_its_oxygens_on_Si": 0.43, "share_of_its_oxygens_on_Hf": 0.29}}, "Si_O_Si_bridges": 46, "oxygens_on_one_Si": 4, "O_O_bonds": 0}, "structure_from_the_learned_potentials": {"cell_angstrom": [10.5, 10.5, 29.0], "elements": "O Si O O O O O O Si Si O O O Si O O O Si O O Si O O O Si Si O Si Si Si Si O O O O O O Si Si O Si O Si O O O O O Si Si O O O Si O O O Si O O Si O Si O O Si Si O O O O O Hf O O O Hf O O O O O O O O O Hf O Hf O O O O O O O Hf O O O O O Hf O Hf O O O Hf O Hf Hf Hf O O O Hf O Hf Hf O O O Hf Hf O Hf O Hf O O Hf O O O Hf O Hf Hf Hf O Hf O O B Ga O O O O O O B O O O O B B Ga B B O O", "tags": "11000011000111110101000110110001100010001001010111000100100101010110100021211122221122221212212211122111121222221212111121122122212211111212211111111111111111111111", "positions_angstrom": [[10.169, 4.058, 12.278], [0.808, 1.145, 9.535], [7.84, 9.416, 5.913], [8.157, 5.403, 7.702], [1.144, 0.239, 6.16], [3.814, 4.537, 5.9], [6.424, 8.907, 10.638], [6.547, 0.998, 10.049], [5.002, 1.686, 6.435], [2.759, 5.348, 6.863], [5.724, 2.92, 5.689], [3.935, 1.575, 11.949], [4.266, 10.223, 10.023], [3.32, 0.193, 11.27], [7.556, 5.098, 11.923], [5.822, 6.988, 12.41], [7.448, 3.324, 9.211], [9.196, 5.21, 11.621], [1.737, 1.59, 8.282], [3.274, 9.628, 12.481], [8.158, 5.497, 6.074], [0.932, 2.723, 5.962], [3.029, 6.828, 6.281], [9.301, 5.065, 10.011], [9.631, 8.228, 11.982], [9.995, 9.21, 8.965], [9.817, 8.583, 10.42], [0.767, 2.914, 11.859], [6.322, 9.556, 6.479], [4.019, 7.942, 6.897], [8.679, 4.283, 8.752], [5.487, 5.735, 10.179], [9.882, 6.617, 12.097], [1.177, 5.092, 6.762], [6.14, 9.698, 8.097], [0.122, 8.522, 5.917], [6.338, 1.631, 14.984], [4.744, 5.787, 8.759], [5.435, 4.437, 6.144], [9.903, 0.354, 9.015], [5.954, 5.496, 11.732], [5.652, 0.36, 5.818], [0.051, 3.935, 6.539], [4.888, 4.343, 12.293], [9.838, 3.474, 7.934], [4.82, 3.104, 10.119], [8.956, 8.503, 7.953], [1.832, 0.371, 10.578], [10.276, 0.337, 13.508], [6.094, 2.402, 9.352], [4.578, 7.365, 8.333], [5.369, 8.294, 6.065], [9.338, 4.465, 5.586], [6.552, 8.448, 12.192], [8.583, 6.984, 5.674], [2.973, 9.179, 6.806], [0.299, 2.422, 10.383], [1.333, 9.26, 6.763], [5.412, 1.902, 7.98], [2.336, 3.495, 11.715], [9.041, 8.372, 6.331], [6.026, 9.559, 13.261], [1.845, 1.586, 6.662], [8.124, 8.364, 12.514], [5.596, 4.886, 7.706], [3.972, 3.16, 11.542], [5.846, 10.064, 9.662], [3.397, 1.702, 6.252], [0.003, 9.351, 12.813], [3.217, 5.222, 8.445], [0.969, 8.95, 8.32], [6.674, 5.241, 5.445], [6.482, 7.787, 23.129], [4.281, 8.115, 17.882], [10.438, 6.048, 23.502], [4.663, 6.062, 19.85], [8.106, 9.376, 18.014], [3.681, 0.751, 17.997], [2.38, 9.545, 23.549], [5.185, 9.536, 23.498], [2.698, 4.289, 21.725], [10.479, 4.3, 21.539], [4.081, 9.586, 19.94], [3.989, 2.623, 19.792], [2.38, 6.039, 23.543], [7.954, 0.79, 21.738], [6.48, 0.788, 23.125], [7.626, 9.541, 23.555], [0.02, 0.66, 19.415], [10.485, 0.792, 21.542], [1.658, 1.908, 16.142], [10.43, 2.552, 23.493], [2.704, 0.79, 21.734], [4.06, 4.202, 17.725], [5.235, 7.782, 21.54], [7.957, 7.794, 21.744], [0.735, 8.437, 16.032], [1.606, 7.798, 17.697], [7.031, 7.478, 18.203], [5.228, 4.286, 21.532], [2.374, 2.544, 23.544], [0.38, 0.078, 15.063], [5.254, 0.897, 19.362], [6.575, 2.476, 19.78], [2.689, 2.566, 17.799], [10.487, 7.806, 21.549], [4.518, 2.628, 16.125], [7.951, 4.296, 21.732], [3.818, 6.039, 22.015], [7.621, 2.541, 23.544], [9.069, 6.044, 22.028], [1.23, 4.293, 23.122], [2.83, 9.385, 18.254], [5.234, 0.783, 21.537], [1.302, 2.195, 19.179], [5.183, 6.032, 23.494], [5.429, 7.933, 19.395], [1.316, 9.522, 19.649], [0.227, 4.491, 19.484], [7.979, 2.673, 18.356], [5.179, 2.54, 23.491], [1.329, 4.212, 17.575], [5.467, 4.836, 15.875], [1.236, 7.794, 23.132], [1.231, 0.793, 23.127], [6.87, 4.504, 18.177], [3.82, 9.54, 22.021], [7.626, 6.037, 23.553], [9.064, 2.545, 22.019], [9.393, 6.008, 19.837], [10.436, 9.552, 23.513], [3.815, 2.54, 22.014], [1.103, 10.374, 17.225], [4.922, 9.729, 15.549], [9.235, 9.448, 19.855], [6.819, 6.085, 16.664], [9.309, 2.555, 19.91], [6.476, 4.289, 23.12], [0.246, 7.667, 19.367], [9.073, 9.545, 22.033], [2.705, 7.792, 21.737], [5.3, 4.216, 19.441], [7.222, 9.542, 16.048], [1.396, 6.025, 19.669], [0.155, 4.232, 16.87], [3.805, 9.333, 14.167], [9.663, 8.218, 17.582], [0.06, 4.742, 15.626], [6.52, 9.82, 19.212], [0.589, 1.614, 12.875], [6.28, 1.648, 17.415], [8.414, 5.752, 15.651], [5.968, 8.873, 15.775], [8.714, 0.612, 13.66], [8.953, 0.817, 17.989], [2.417, 8.678, 15.105], [5.962, 7.549, 15.624], [4.708, 3.965, 16.506], [1.069, 0.722, 16.121], [7.136, 0.13, 14.378], [9.746, 5.851, 15.4], [5.738, 1.875, 16.141], [10.328, 7.012, 15.038], [9.554, 3.932, 17.68]]}, "structure_after_r2SCAN": {"cell_angstrom": [10.5, 10.5, 29.0], "elements": "O Si O O O O O O Si Si O O O Si O O O Si O O Si O O O Si Si O Si Si Si Si O O O O O O Si Si O Si O Si O O O O O Si Si O O O Si O O O Si O O Si O Si O O Si Si O O O O O Hf O O O Hf O O O O O O O O O Hf O Hf O O O O O O O Hf O O O O O Hf O Hf O O O Hf O Hf Hf Hf O O O Hf O Hf Hf O O O Hf Hf O Hf O Hf O O Hf O O O Hf O Hf Hf Hf O Hf O O B Ga O O O O O O B O O O O B B Ga B B O O", "tags": "11000011000111110101000110110001100010001001010111000100100101010110100021211122221122221212212211122111121222221212111121122122212211111212211111111111111111111111", "positions_angstrom": [[10.162, 4.071, 12.237], [0.787, 1.164, 9.511], [7.84, 9.416, 5.913], [8.157, 5.403, 7.702], [1.144, 0.239, 6.16], [3.814, 4.537, 5.9], [6.458, 8.818, 10.519], [6.548, 0.973, 10.048], [5.002, 1.686, 6.435], [2.759, 5.348, 6.863], [5.724, 2.92, 5.689], [3.896, 1.559, 11.953], [4.269, 10.184, 10.058], [3.276, 0.195, 11.244], [7.542, 5.082, 11.907], [5.803, 6.988, 12.359], [7.448, 3.324, 9.211], [9.171, 5.205, 11.593], [1.737, 1.59, 8.282], [3.095, 9.63, 12.455], [8.158, 5.497, 6.074], [0.932, 2.723, 5.962], [3.029, 6.828, 6.281], [9.298, 5.079, 9.993], [9.579, 8.218, 11.966], [9.995, 9.21, 8.965], [9.802, 8.602, 10.423], [0.773, 2.962, 11.786], [6.322, 9.556, 6.479], [4.019, 7.942, 6.897], [8.679, 4.283, 8.752], [5.477, 5.704, 10.173], [9.848, 6.615, 12.054], [1.177, 5.092, 6.762], [6.14, 9.698, 8.097], [0.122, 8.522, 5.917], [6.271, 1.857, 14.541], [4.744, 5.787, 8.759], [5.435, 4.437, 6.144], [9.903, 0.354, 9.015], [5.94, 5.485, 11.723], [5.652, 0.36, 5.818], [0.051, 3.935, 6.539], [4.881, 4.33, 12.288], [9.838, 3.474, 7.934], [4.833, 3.069, 10.131], [8.956, 8.503, 7.953], [1.804, 0.383, 10.541], [10.121, 0.439, 13.262], [6.105, 2.383, 9.351], [4.578, 7.365, 8.333], [5.369, 8.294, 6.065], [9.338, 4.465, 5.586], [6.519, 8.442, 12.096], [8.583, 6.984, 5.674], [2.973, 9.179, 6.806], [0.295, 2.472, 10.318], [1.333, 9.26, 6.763], [5.412, 1.902, 7.98], [2.343, 3.51, 11.666], [9.041, 8.372, 6.331], [5.967, 9.691, 12.963], [1.845, 1.586, 6.662], [8.077, 8.349, 12.504], [5.596, 4.886, 7.706], [3.974, 3.146, 11.537], [5.846, 10.04, 9.655], [3.397, 1.702, 6.252], [-0.065, 9.36, 12.822], [3.217, 5.222, 8.445], [0.969, 8.95, 8.32], [6.674, 5.241, 5.445], [6.247, 7.951, 22.645], [3.991, 8.197, 17.404], [10.203, 6.212, 23.019], [4.429, 6.214, 19.371], [7.85, 9.582, 17.611], [3.396, 0.94, 17.514], [2.145, 9.708, 23.066], [4.95, 9.7, 23.015], [2.463, 4.453, 21.242], [10.244, 4.464, 21.055], [3.83, 9.75, 19.428], [3.739, 2.805, 19.304], [2.146, 6.202, 23.06], [7.719, 0.954, 21.254], [6.245, 0.951, 22.642], [7.391, 9.705, 23.072], [-0.173, 0.813, 18.933], [10.25, 0.955, 21.058], [1.369, 2.082, 15.766], [10.195, 2.716, 23.009], [2.469, 0.953, 21.251], [3.878, 4.329, 17.22], [5.0, 7.945, 21.057], [7.722, 7.958, 21.261], [0.318, 8.669, 15.7], [1.281, 7.946, 17.255], [6.78, 7.655, 17.758], [4.993, 4.45, 21.049], [2.139, 2.707, 23.061], [-0.075, 0.275, 14.901], [4.978, 1.059, 18.868], [6.321, 2.638, 19.306], [2.45, 2.768, 17.396], [10.252, 7.969, 21.066], [4.348, 2.82, 15.543], [7.716, 4.459, 21.249], [3.584, 6.202, 21.532], [7.386, 2.704, 23.06], [8.834, 6.208, 21.545], [0.996, 4.457, 22.639], [2.572, 9.528, 17.682], [4.999, 0.947, 21.054], [1.045, 2.464, 18.788], [4.948, 6.196, 23.011], [5.148, 8.094, 18.908], [1.104, 9.653, 19.204], [-0.015, 4.62, 19.006], [7.736, 2.834, 17.897], [4.944, 2.703, 23.008], [1.11, 4.407, 17.091], [5.27, 5.057, 15.407], [1.001, 7.958, 22.649], [0.996, 0.957, 22.643], [6.657, 4.691, 17.705], [3.585, 9.704, 21.537], [7.391, 6.201, 23.07], [8.829, 2.708, 21.535], [9.144, 6.165, 19.34], [10.201, 9.716, 23.03], [3.58, 2.704, 21.531], [0.695, 10.693, 17.032], [4.87, 9.987, 15.29], [9.002, 9.634, 19.383], [6.648, 6.274, 16.211], [9.053, 2.757, 19.439], [6.241, 4.452, 22.637], [0.021, 7.801, 18.935], [8.838, 9.708, 21.549], [2.47, 7.956, 21.254], [5.083, 4.384, 18.954], [7.178, 9.741, 15.583], [1.154, 6.165, 19.22], [-0.062, 4.355, 16.382], [3.518, 9.657, 14.177], [9.374, 8.372, 17.12], [-0.166, 4.821, 15.115], [6.247, 9.993, 18.736], [0.602, 1.632, 12.758], [6.006, 1.825, 16.95], [8.259, 5.976, 15.195], [5.913, 9.1, 15.349], [8.579, 0.769, 13.096], [8.676, 0.999, 17.551], [2.214, 9.401, 15.374], [5.84, 7.78, 15.186], [4.52, 4.137, 15.988], [0.702, 0.95, 15.87], [7.039, 0.353, 13.935], [9.594, 5.983, 14.957], [5.554, 2.07, 15.647], [10.264, 7.132, 14.674], [9.336, 4.046, 17.175]]}, "run_times": ["melt and quench of 2 cells with the learned potential PET-MAD, 64 runs (164 atoms): 2,203 to 5,410 s each on 4 vCPUs (AMD EPYC, Intel Xeon).", "r²SCAN relaxation, 128 runs (164 atoms): 99 to 746 s each on 16 vCPUs (AMD EPYC, Intel Xeon).", "HSE06 single point, 4 runs (164 atoms): 382 to 985 s each on 16 vCPUs (AMD EPYC, Intel Xeon)."]}